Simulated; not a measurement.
{"series": "Core levels after adsorption of W(CO)6 on the metals, nitrides and oxides that meet in selective deposition", "what_changes": "the surface", "about": "These values are gathered from the members' own records, and the series may have further members that aren't given here. A pair of members is compared in the methods that have both. The methods disagree on it if two put it in opposite orders, each by more than any stated margin, and it's otherwise too close to tell if one is within that margin. Signs are counted likewise. A percentage is null where the mean size is within the margin. Agreement between methods doesn't show that they're right.", "quantities": [{"quantity": "W 4f7/2 binding energy from the Fermi level, in eV", "methods_and_checks": ["Plane-wave PAW DFT in VASP 6.6.1, as the difference of total energies with and without a core hole, corrected on a surface for the hole's periodic images. Each functional takes the same structure, which r²SCAN+rVV10 in our DFT code relaxed, mostly from a learned potential's proposal. Each element's binding energies are tied to one measured line, so the functionals' agreement on their size shows little, and it's their changes between members that test them. The runs have a frozen core, and on our test molecules r²SCAN's 2p shifts of Al, Si, P and S were on average 6 to 7% larger than all-electron PySCF's, by up to 0.6 eV, and some metals' were off by as large a share or more. A small shift whose initial- and final-state parts nearly cancel can be off by a larger one. A member with unlike atoms of an element gives the sort that its note names. Unless the quantity names an element, that atom can be of another element from one member to the next, as the one that binds comes first. Outside metals each face has its own zero, its vacuum level, so a change of binding energy between faces includes that of their potentials, and spectra wouldn't show it as it stands. Members can differ in their site and coverage, and their own records have the known errors."], "members": [{"member": "bare Cu(111)", "note": "4f7/2 of W in W(CO)6, bonded to 6 C; its sort is unchecked against measurements", "r²SCAN": 31.94, "RPBE": 31.92, "PBEsol": 31.87}, {"member": "bare Co(0001)", "note": "4f7/2 of W in W(CO)6, bonded to 6 C, and to 2 Co of the surface; its sort is unchecked against measurements", "r²SCAN": 31.11, "RPBE": 31.16, "PBEsol": 31.13}, {"member": "bare Ru(0001)", "note": "4f7/2 of W in W(CO)6, bonded to 6 C, and to 2 Ru of the surface; its sort is unchecked against measurements", "r²SCAN": 31.33, "RPBE": 31.35, "PBEsol": 31.31}, {"member": "Ru(0001), with a quarter layer of O in hcp hollows (2×2)", "note": "4f7/2 of W in W(CO)6, bonded to 6 C, and to 3 Ru of the surface; its sort is unchecked against measurements", "r²SCAN": 31.35, "RPBE": 31.36, "PBEsol": 31.33}, {"member": "bare Mo(110)", "note": "4f7/2 of W in W(CO)6, bonded to 6 C, and to Mo of the surface; its own record has a doubt; its sort is unchecked against measurements", "r²SCAN": 31.45, "RPBE": 31.47, "PBEsol": 31.44}, {"member": "Mo(110), with half a layer of O in threefold hollows (2×1)", "note": "4f7/2 of W in W(CO)6, bonded to 6 C; its sort is unchecked against measurements", "r²SCAN": 31.18, "RPBE": 31.2, "PBEsol": 31.16}, {"member": "bare W(110)", "note": "4f7/2 of W in W(CO)6, bonded to 6 C, and to W of the surface; its own record has a doubt; its sort is unchecked against measurements", "r²SCAN": 31.45, "RPBE": 31.47, "PBEsol": 31.45}, {"member": "bare TiN(100)", "note": "4f7/2 of W in W(CO)6, bonded to 6 C; its sort is unchecked against measurements", "r²SCAN": 32.03, "RPBE": 31.94, "PBEsol": 31.88}], "agreement": {"margin": 0.1, "all methods": {"on_each_member's_sign": {"agree": 8, "disagree": 0}, "on_each_pair's_order": {"agree": 22, "disagree": 0, "too_close_to_tell": 6}}, "RPBE against r²SCAN": {"on_each_member's_sign": {"agree": 8, "disagree": 0}, "on_each_pair's_order": {"agree": 22, "disagree": 0, "too_close_to_tell": 6}, "mean_difference": 0.00375, "mean_absolute_difference_as_percent_of_the_mean_size": 0.1, "mean_absolute_difference_in_changes_between_members_as_percent_of_their_mean_size": 11.3}, "PBEsol against r²SCAN": {"on_each_member's_sign": {"agree": 8, "disagree": 0}, "on_each_pair's_order": {"agree": 22, "disagree": 0, "too_close_to_tell": 6}, "mean_difference": -0.0338, "mean_absolute_difference_as_percent_of_the_mean_size": 0.1, "mean_absolute_difference_in_changes_between_members_as_percent_of_their_mean_size": 14.7}}}, {"quantity": "O 1s binding energy from the Fermi level, in eV", "methods_and_checks": ["Plane-wave PAW DFT in VASP 6.6.1, as the difference of total energies with and without a core hole, corrected on a surface for the hole's periodic images. Each functional takes the same structure, which r²SCAN+rVV10 in our DFT code relaxed, mostly from a learned potential's proposal. Each element's binding energies are tied to one measured line, so the functionals' agreement on their size shows little, and it's their changes between members that test them. The runs have a frozen core, and on our test molecules r²SCAN's 2p shifts of Al, Si, P and S were on average 6 to 7% larger than all-electron PySCF's, by up to 0.6 eV, and some metals' were off by as large a share or more. A small shift whose initial- and final-state parts nearly cancel can be off by a larger one. A member with unlike atoms of an element gives the sort that its note names. Unless the quantity names an element, that atom can be of another element from one member to the next, as the one that binds comes first. Outside metals each face has its own zero, its vacuum level, so a change of binding energy between faces includes that of their potentials, and spectra wouldn't show it as it stands. Members can differ in their site and coverage, and their own records have the known errors."], "members": [{"member": "bare Cu(111)", "note": "1s of O in W(CO)6, bonded to C, and to Cu of the surface; its sort is unchecked against measurements", "r²SCAN": 531.75, "RPBE": 531.7, "PBEsol": 531.82}, {"member": "bare Co(0001)", "note": "1s of O in W(CO)6, bonded to C, and to Co of the surface; its sort is unchecked against measurements", "r²SCAN": 531.28, "RPBE": 531.27, "PBEsol": 531.39}, {"member": "bare Ru(0001)", "note": "1s of O in W(CO)6, bonded to C, and to Ru of the surface; its sort is unchecked against measurements", "r²SCAN": 530.81, "RPBE": 530.82, "PBEsol": 530.96}, {"member": "Ru(0001), with a quarter layer of O in hcp hollows (2×2)", "note": "1s of O in W(CO)6, bonded to C, and to Ru of the surface; its sort is unchecked against measurements", "r²SCAN": 531.16, "RPBE": 531.17, "PBEsol": 531.31}, {"member": "bare Mo(110)", "note": "1s of O in W(CO)6, bonded to C, and to 2 Mo of the surface; its own record has a doubt; its sort is unchecked against measurements", "r²SCAN": 531.13, "RPBE": 531.18, "PBEsol": 531.36}, {"member": "Mo(110), with half a layer of O in threefold hollows (2×1)", "note": "1s of O in W(CO)6, bonded to C, and to 2 Mo of the surface; the mean of 1 at 531.59 and 1 at 532.63 in r²SCAN; its sort is unchecked against measurements", "r²SCAN": 532.11, "RPBE": 532.09, "PBEsol": 532.25}, {"member": "bare W(110)", "note": "1s of O in W(CO)6, bonded to C, and to 2 W of the surface; its own record has a doubt; its sort is unchecked against measurements", "r²SCAN": 531.23, "RPBE": 531.29, "PBEsol": 531.47}, {"member": "bare TiN(100)", "note": "1s of O in W(CO)6, bonded to C, and to Ti of the surface; the mean of 1 at 531.76 and 3 at 533.34 in r²SCAN; its sort is unchecked against measurements", "r²SCAN": 532.95, "RPBE": 532.78, "PBEsol": 532.91}], "agreement": {"margin": 0.1, "all methods": {"on_each_member's_sign": {"agree": 8, "disagree": 0}, "on_each_pair's_order": {"agree": 22, "disagree": 0, "too_close_to_tell": 6}}, "RPBE against r²SCAN": {"on_each_member's_sign": {"agree": 8, "disagree": 0}, "on_each_pair's_order": {"agree": 22, "disagree": 0, "too_close_to_tell": 6}, "mean_difference": -0.015, "mean_absolute_difference_as_percent_of_the_mean_size": 0.0, "mean_absolute_difference_in_changes_between_members_as_percent_of_their_mean_size": 10.2}, "PBEsol against r²SCAN": {"on_each_member's_sign": {"agree": 8, "disagree": 0}, "on_each_pair's_order": {"agree": 22, "disagree": 0, "too_close_to_tell": 6}, "mean_difference": 0.131, "mean_absolute_difference_as_percent_of_the_mean_size": 0.0, "mean_absolute_difference_in_changes_between_members_as_percent_of_their_mean_size": 13.3}}}, {"quantity": "C 1s binding energy from the Fermi level, in eV", "methods_and_checks": ["Plane-wave PAW DFT in VASP 6.6.1, as the difference of total energies with and without a core hole, corrected on a surface for the hole's periodic images. Each functional takes the same structure, which r²SCAN+rVV10 in our DFT code relaxed, mostly from a learned potential's proposal. Each element's binding energies are tied to one measured line, so the functionals' agreement on their size shows little, and it's their changes between members that test them. The runs have a frozen core, and on our test molecules r²SCAN's 2p shifts of Al, Si, P and S were on average 6 to 7% larger than all-electron PySCF's, by up to 0.6 eV, and some metals' were off by as large a share or more. A small shift whose initial- and final-state parts nearly cancel can be off by a larger one. A member with unlike atoms of an element gives the sort that its note names. Unless the quantity names an element, that atom can be of another element from one member to the next, as the one that binds comes first. Outside metals each face has its own zero, its vacuum level, so a change of binding energy between faces includes that of their potentials, and spectra wouldn't show it as it stands. Members can differ in their site and coverage, and their own records have the known errors."], "members": [{"member": "bare Cu(111)", "note": "1s of C in W(CO)6, bonded to O and W, and to Cu of the surface; its sort is unchecked against measurements", "r²SCAN": 285.91, "RPBE": 285.8, "PBEsol": 286.04}, {"member": "bare Co(0001)", "note": "1s of C in W(CO)6, bonded to O and W, and to 2 Co of the surface; its sort is unchecked against measurements", "r²SCAN": 285.59, "RPBE": 285.54, "PBEsol": 285.74}, {"member": "bare Ru(0001)", "note": "1s of C in W(CO)6, bonded to O and W, and to 3 Ru of the surface; its sort is unchecked against measurements", "r²SCAN": 285.05, "RPBE": 285.07, "PBEsol": 285.28}, {"member": "Ru(0001), with a quarter layer of O in hcp hollows (2×2)", "note": "1s of C in W(CO)6, bonded to O and W, and to 3 Ru of the surface; its sort is unchecked against measurements", "r²SCAN": 285.36, "RPBE": 285.35, "PBEsol": 285.56}, {"member": "bare Mo(110)", "note": "1s of C in W(CO)6, bonded to O and W, and to 3 Mo of the surface; the mean of 2 at 284.26 and 1 at 284.90 in r²SCAN; its own record has a doubt; its sort is unchecked against measurements", "r²SCAN": 284.47, "RPBE": 284.53, "PBEsol": 284.75}, {"member": "Mo(110), with half a layer of O in threefold hollows (2×1)", "note": "1s of C in W(CO)6, bonded to O and W, and to 3 Mo of the surface; its sort is unchecked against measurements", "r²SCAN": 284.43, "RPBE": 284.47, "PBEsol": 284.71}, {"member": "bare W(110)", "note": "1s of C in W(CO)6, bonded to O and W, and to 3 W of the surface; the mean of 2 at 284.30 and 1 at 284.97 in r²SCAN; its own record has a doubt; its sort is unchecked against measurements", "r²SCAN": 284.53, "RPBE": 284.57, "PBEsol": 284.8}, {"member": "bare TiN(100)", "note": "1s of C in W(CO)6, bonded to O and W, and to Ti of the surface; its sort is unchecked against measurements", "r²SCAN": 284.56, "RPBE": 284.53, "PBEsol": 284.77}], "agreement": {"margin": 0.1, "all methods": {"on_each_member's_sign": {"agree": 8, "disagree": 0}, "on_each_pair's_order": {"agree": 22, "disagree": 0, "too_close_to_tell": 6}}, "RPBE against r²SCAN": {"on_each_member's_sign": {"agree": 8, "disagree": 0}, "on_each_pair's_order": {"agree": 22, "disagree": 0, "too_close_to_tell": 6}, "mean_difference": -0.005, "mean_absolute_difference_as_percent_of_the_mean_size": 0.0, "mean_absolute_difference_in_changes_between_members_as_percent_of_their_mean_size": 9.9}, "PBEsol against r²SCAN": {"on_each_member's_sign": {"agree": 8, "disagree": 0}, "on_each_pair's_order": {"agree": 22, "disagree": 0, "too_close_to_tell": 6}, "mean_difference": 0.219, "mean_absolute_difference_as_percent_of_the_mean_size": 0.1, "mean_absolute_difference_in_changes_between_members_as_percent_of_their_mean_size": 10.2}}}, {"quantity": "shift from the substrate's own line, of a surface atom that the species has changed, in eV", "methods_and_checks": ["Plane-wave PAW DFT in VASP 6.6.1, as the difference of total energies with and without a core hole, corrected on a surface for the hole's periodic images. Each functional takes the same structure, which r²SCAN+rVV10 in our DFT code relaxed, mostly from a learned potential's proposal. Each element's binding energies are tied to one measured line, so the functionals' agreement on their size shows little, and it's their changes between members that test them. The runs have a frozen core, and on our test molecules r²SCAN's 2p shifts of Al, Si, P and S were on average 6 to 7% larger than all-electron PySCF's, by up to 0.6 eV, and some metals' were off by as large a share or more. A small shift whose initial- and final-state parts nearly cancel can be off by a larger one. A member with unlike atoms of an element gives the sort that its note names. Unless the quantity names an element, that atom can be of another element from one member to the next, as the one that binds comes first. Outside metals each face has its own zero, its vacuum level, so a change of binding energy between faces includes that of their potentials, and spectra wouldn't show it as it stands. Members can differ in their site and coverage, and their own records have the known errors."], "members": [{"member": "bare Cu(111)", "note": "2p3/2 of surface Cu bonded to 9 Cu, and to C of the species; its sort is unchecked against measurements", "r²SCAN": 0.59, "RPBE": 0.56, "PBEsol": 0.57}, {"member": "bare Co(0001)", "note": "2p3/2 of surface Co bonded to 9 Co, and to C and W of the species; its own record has a doubt; its sort is unchecked against measurements", "r²SCAN": 0.08, "RPBE": 0.11, "PBEsol": 0.1}, {"member": "bare Ru(0001)", "note": "3d5/2 of surface Ru bonded to 9 Ru, and to C and W of the species; its sort is unchecked against measurements", "r²SCAN": -0.32, "RPBE": -0.3, "PBEsol": -0.31}, {"member": "Ru(0001), with a quarter layer of O in hcp hollows (2×2)", "note": "3d5/2 of surface Ru bonded to 9 Ru, and to O and C of the species; its sort is unchecked against measurements", "r²SCAN": -0.14, "RPBE": -0.12, "PBEsol": -0.12}, {"member": "bare Mo(110)", "note": "3d5/2 of surface Mo bonded to 10 Mo, and to 2 C of the species; its own record has a doubt; its sort is unchecked against measurements", "r²SCAN": -0.31, "RPBE": -0.31, "PBEsol": -0.32}, {"member": "Mo(110), with half a layer of O in threefold hollows (2×1)", "note": "3d5/2 of surface Mo bonded to O and 10 Mo, and to C of the species; its sort is unchecked against measurements", "r²SCAN": 0.09, "RPBE": 0.06, "PBEsol": 0.06}, {"member": "bare W(110)", "note": "4f7/2 of surface W bonded to 10 W, and to 2 C of the species; its own record has a doubt; its sort is unchecked against measurements", "r²SCAN": -0.33, "RPBE": -0.31, "PBEsol": -0.31}, {"member": "bare TiN(100)", "note": "2p3/2 of surface Ti bonded to 5 N, and to O of the species; its sort is unchecked against measurements", "r²SCAN": 0.22, "RPBE": 0.17, "PBEsol": 0.17}, {"member": "hydroxylated monoclinic HfO₂(-111), with 2.3 terminal OH and 2.3 bridging OH per nm²", "note": "4f7/2 of surface Hf bonded to 6 O, and to O of the species; its sort is unchecked against measurements", "r²SCAN": 0.09, "HSE06": 0.11, "PBEsol": 0.07}], "agreement": {"margin": 0.1, "all methods": {"on_each_member's_sign": {"agree": 6, "disagree": 0, "too_close_to_tell": 3}, "on_each_pair's_order": {"agree": 28, "disagree": 0, "too_close_to_tell": 8}}, "PBEsol against r²SCAN": {"on_each_member's_sign": {"agree": 6, "disagree": 0, "too_close_to_tell": 3}, "on_each_pair's_order": {"agree": 28, "disagree": 0, "too_close_to_tell": 8}, "mean_difference": -0.00667, "mean_absolute_difference_as_percent_of_the_mean_size": 9.2, "mean_absolute_difference_in_changes_between_members_as_percent_of_their_mean_size": 8.5}, "RPBE against r²SCAN": {"on_each_member's_sign": {"agree": 6, "disagree": 0, "too_close_to_tell": 2}, "on_each_pair's_order": {"agree": 23, "disagree": 0, "too_close_to_tell": 5}, "mean_difference": -0.0025, "mean_absolute_difference_as_percent_of_the_mean_size": 9.6, "mean_absolute_difference_in_changes_between_members_as_percent_of_their_mean_size": 9.3}}}, {"quantity": "W 4f7/2 binding energy from the clean face's vacuum level, in eV", "methods_and_checks": ["Plane-wave PAW DFT in VASP 6.6.1, as the difference of total energies with and without a core hole, corrected on a surface for the hole's periodic images. Each functional takes the same structure, which r²SCAN+rVV10 in our DFT code relaxed, mostly from a learned potential's proposal. Each element's binding energies are tied to one measured line, so the functionals' agreement on their size shows little, and it's their changes between members that test them. The runs have a frozen core, and on our test molecules r²SCAN's 2p shifts of Al, Si, P and S were on average 6 to 7% larger than all-electron PySCF's, by up to 0.6 eV, and some metals' were off by as large a share or more. A small shift whose initial- and final-state parts nearly cancel can be off by a larger one. A member with unlike atoms of an element gives the sort that its note names. Unless the quantity names an element, that atom can be of another element from one member to the next, as the one that binds comes first. Outside metals each face has its own zero, its vacuum level, so a change of binding energy between faces includes that of their potentials, and spectra wouldn't show it as it stands. Members can differ in their site and coverage, and their own records have the known errors."], "members": [{"member": "hydroxylated monoclinic HfO₂(-111), with 2.3 terminal OH and 2.3 bridging OH per nm²", "note": "4f7/2 of W in W(CO)6, bonded to 6 C; its sort is unchecked against measurements", "r²SCAN": 36.52, "HSE06": 36.3, "PBEsol": 36.42}, {"member": "amorphous SiO₂ with 4.1 OH per nm²", "note": "4f7/2 of W in W(CO)6 (which has no bond to the surface), bonded to 6 C; its sort is unchecked against measurements", "r²SCAN": 37.57, "HSE06": 37.29, "PBEsol": 37.48}], "agreement": {"margin": 0.1, "all methods": {"on_each_member's_sign": {"agree": 2, "disagree": 0}, "on_each_pair's_order": {"agree": 1, "disagree": 0}}, "HSE06 against r²SCAN": {"on_each_member's_sign": {"agree": 2, "disagree": 0}, "on_each_pair's_order": {"agree": 1, "disagree": 0}, "mean_difference": -0.25, "mean_absolute_difference_as_percent_of_the_mean_size": 0.7, "mean_absolute_difference_in_changes_between_members_as_percent_of_their_mean_size": 5.7}, "PBEsol against r²SCAN": {"on_each_member's_sign": {"agree": 2, "disagree": 0}, "on_each_pair's_order": {"agree": 1, "disagree": 0}, "mean_difference": -0.095, "mean_absolute_difference_as_percent_of_the_mean_size": 0.3, "mean_absolute_difference_in_changes_between_members_as_percent_of_their_mean_size": 1.0}}}, {"quantity": "O 1s binding energy from the clean face's vacuum level, in eV", "methods_and_checks": ["Plane-wave PAW DFT in VASP 6.6.1, as the difference of total energies with and without a core hole, corrected on a surface for the hole's periodic images. Each functional takes the same structure, which r²SCAN+rVV10 in our DFT code relaxed, mostly from a learned potential's proposal. Each element's binding energies are tied to one measured line, so the functionals' agreement on their size shows little, and it's their changes between members that test them. The runs have a frozen core, and on our test molecules r²SCAN's 2p shifts of Al, Si, P and S were on average 6 to 7% larger than all-electron PySCF's, by up to 0.6 eV, and some metals' were off by as large a share or more. A small shift whose initial- and final-state parts nearly cancel can be off by a larger one. A member with unlike atoms of an element gives the sort that its note names. Unless the quantity names an element, that atom can be of another element from one member to the next, as the one that binds comes first. Outside metals each face has its own zero, its vacuum level, so a change of binding energy between faces includes that of their potentials, and spectra wouldn't show it as it stands. Members can differ in their site and coverage, and their own records have the known errors."], "members": [{"member": "hydroxylated monoclinic HfO₂(-111), with 2.3 terminal OH and 2.3 bridging OH per nm²", "note": "1s of O in W(CO)6, bonded to C, and to Hf of the surface; the mean of 1 at 536.51 and 2 at 538.14 in r²SCAN; its sort is unchecked against measurements", "r²SCAN": 537.6, "HSE06": 537.57, "PBEsol": 537.6}, {"member": "amorphous SiO₂ with 4.1 OH per nm²", "note": "1s of O in W(CO)6 (which has no bond to the surface), bonded to C; its sort is unchecked against measurements", "r²SCAN": 539.13, "HSE06": 539.12, "PBEsol": 539.1}], "agreement": {"margin": 0.1, "all methods": {"on_each_member's_sign": {"agree": 2, "disagree": 0}, "on_each_pair's_order": {"agree": 1, "disagree": 0}}, "HSE06 against r²SCAN": {"on_each_member's_sign": {"agree": 2, "disagree": 0}, "on_each_pair's_order": {"agree": 1, "disagree": 0}, "mean_difference": -0.02, "mean_absolute_difference_as_percent_of_the_mean_size": 0.0, "mean_absolute_difference_in_changes_between_members_as_percent_of_their_mean_size": 1.3}, "PBEsol against r²SCAN": {"on_each_member's_sign": {"agree": 2, "disagree": 0}, "on_each_pair's_order": {"agree": 1, "disagree": 0}, "mean_difference": -0.015, "mean_absolute_difference_as_percent_of_the_mean_size": 0.0, "mean_absolute_difference_in_changes_between_members_as_percent_of_their_mean_size": 2.0}}}, {"quantity": "C 1s binding energy from the clean face's vacuum level, in eV", "methods_and_checks": ["Plane-wave PAW DFT in VASP 6.6.1, as the difference of total energies with and without a core hole, corrected on a surface for the hole's periodic images. Each functional takes the same structure, which r²SCAN+rVV10 in our DFT code relaxed, mostly from a learned potential's proposal. Each element's binding energies are tied to one measured line, so the functionals' agreement on their size shows little, and it's their changes between members that test them. The runs have a frozen core, and on our test molecules r²SCAN's 2p shifts of Al, Si, P and S were on average 6 to 7% larger than all-electron PySCF's, by up to 0.6 eV, and some metals' were off by as large a share or more. A small shift whose initial- and final-state parts nearly cancel can be off by a larger one. A member with unlike atoms of an element gives the sort that its note names. Unless the quantity names an element, that atom can be of another element from one member to the next, as the one that binds comes first. Outside metals each face has its own zero, its vacuum level, so a change of binding energy between faces includes that of their potentials, and spectra wouldn't show it as it stands. Members can differ in their site and coverage, and their own records have the known errors."], "members": [{"member": "hydroxylated monoclinic HfO₂(-111), with 2.3 terminal OH and 2.3 bridging OH per nm²", "note": "1s of C in W(CO)6, bonded to O and W, and to O of the surface; its own record has a doubt; its sort is unchecked against measurements. Its energy was slow to settle, probably as electrons drifted into a level that the hole pulls down, so every functional's value may include some or all of that transfer.", "r²SCAN": 292.25, "HSE06": 292.56, "PBEsol": 292.23}, {"member": "amorphous SiO₂ with 4.1 OH per nm²", "note": "1s of C in W(CO)6 (which has no bond to the surface), bonded to O and W; its sort is unchecked against measurements", "r²SCAN": 292.77, "HSE06": 293.13, "PBEsol": 292.72}], "agreement": {"margin": 0.1, "all methods": {"on_each_member's_sign": {"agree": 2, "disagree": 0}, "on_each_pair's_order": {"agree": 1, "disagree": 0}}, "HSE06 against r²SCAN": {"on_each_member's_sign": {"agree": 2, "disagree": 0}, "on_each_pair's_order": {"agree": 1, "disagree": 0}, "mean_difference": 0.335, "mean_absolute_difference_as_percent_of_the_mean_size": 0.1, "mean_absolute_difference_in_changes_between_members_as_percent_of_their_mean_size": 9.6}, "PBEsol against r²SCAN": {"on_each_member's_sign": {"agree": 2, "disagree": 0}, "on_each_pair's_order": {"agree": 1, "disagree": 0}, "mean_difference": -0.035, "mean_absolute_difference_as_percent_of_the_mean_size": 0.0, "mean_absolute_difference_in_changes_between_members_as_percent_of_their_mean_size": 5.8}}}]}